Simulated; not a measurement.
{"film": "amorphous In–Ga oxide (In:Ga = 2:1)", "defect": "an oxygen vacancy", "method": "Plane-wave PAW DFT in VASP 6.6.1, with the potentials In_d, Ga_d_GW, Zn, O and H, at 450 eV, in a periodic amorphous cell of about 72 metal atoms, made self-consistent at the one k-point (¼, ¼, ¼). Each run begins with a rough one in PBEsol, which in a charged cell gives a BRMIX warning, as it starts from neutral atoms. Every run is a single point at a structure that r²SCAN relaxed in our DFT code, in a cell that a learned potential had quenched. A defect's structure is a minimum from a search about one site. It needn't be the lowest there, nor its charge the stable one. The cell has one defect for about 100 O, and a uniform background cancels any charge. Its O are matched to the perfect film's by the least movement, which also names any vacant site, and a distance from the defect is from the nearest of that site and its H. r²SCAN and LAK are meta-GGAs, and HSE06 is a screened hybrid. A quadrupole coupling, as NMR sees it, is C_Q = eQV_zz/h, where V_zz is the largest principal value in size of the electric field gradient at the nucleus, with the atoms at rest and no spin. η is that tensor's asymmetry, from 0 to 1, and near 1 the sign of C_Q means little. Q is 2.85783 for ²H, −25.58 for ¹⁷O, 772 for ¹¹⁵In, 107 for ⁷¹Ga and 122 for ⁶⁷Zn, in mb (Pyykkö, Mol. Phys. 116, 1328, 2018), the last good to 8%. The cores are frozen, so their polarisation is left out. The atoms described are any H, any hydroxyl's O, the nearest metal to any H on metal and, where electrons are trapped, the nearby metal or pair of metals whose spheres gain most s electrons in r²SCAN. Beside an H, those must also match the metals that hold the electrons in our DFT code. If that leaves no O or no metal, the most changed one is added, which is that within 4 Å whose 1s level the defect moves most, up or down. In, Ga and Zn count as bonded to O within 2.65, 2.35 and 2.5 Å, and to H within 2.45, 2.2 and 2.25, and H to O within 1.3.", "film's_making": "The film is modelled by 8 cubic, periodic and stoichiometric cells of 180 atoms, with no surface and no hydrogen of their own. A learned potential cooled each from a melt, at 10 K/ps from 1,900 to 700 K, at no pressure. r²SCAN relaxed the cells to zero pressure, though a cube keeps a shear stress of about 1 GPa, and aged them: it put a vacancy (neutral, and +2) or a proton at each O, or a hydride beside each metal atom, relaxed, undid that and relaxed again, and kept any form that was over 0.04 eV lower with no O–O or metal–metal bond. A wider search can still find lower ones. A sputtered or ALD film isn't made so, and its structure may differ.", "known_errors": "Against PySCF's r²SCAN with all electrons in 11 small molecules, the gradients at In, Ga and Zn were on average 10 to 12% too small with the usual potentials, and 2 to 4% with semicore ones, which free the next s and p shells. With either they were about 4% too small at O, and 3% too large at H. In four cells of amorphous InGaZnO₄, semicore potentials raised In's by 10%, Ga's by 9% and Zn's by 4%. No value here is corrected for that. In five defects' cells with the usual potentials, a cutoff of 600 eV or four k-points moved an element's in r²SCAN by under 1% on average. No larger cell was tried, and no second code has repeated a film.", "lab_check": "Against seven measured couplings of Zn, Ga and O in crystalline oxides and hydroxides, r²SCAN's median miss was 20%, which misses our bar of 15%, LAK's 20% and HSE06's 18%. r²SCAN's were 20 to 26% too small at three Ga, 43% at the one Zn, and up to 17% too large at three O. With semicore potentials, which we tried afterwards, its median miss was 18%. We found none at In or H, or in a film.", "series": "Quadrupole couplings: oxygen vacancies in amorphous In–Ga oxide (In:Ga = 2:1)", "cell": {"name": "cell 3, site 81", "atoms_with_no_defect": "In48 Ga24 O108", "side_Å": 13.19, "film's_density_g/cm³": 6.44}, "charge": "0", "metals_about_the_vacant_site_in_the_perfect_film": "In2Ga2", "atoms_within_4_Å_of_the_defect_or_described_below,_by_their_numbers_in_this_cell,_xyz_in_Å": "the vacant site: 0.00 0.00 0.00; Ga 54: 0.50 0.06 1.48; Ga 58: -1.67 0.02 0.14; O 86: -1.93 0.25 -1.73; In 19: 0.66 -2.10 -1.47; O 131: 1.16 -2.35 0.51; O 87: 2.40 0.09 1.22; In 7: 2.32 1.36 -0.84; O 119: 2.31 -0.68 -1.50; O 102: 0.57 1.83 2.20; O 88: 0.65 1.87 -2.14; O 151: 0.00 -1.16 2.85; O 178: -2.45 1.30 1.37; O 95: -2.93 -1.35 0.41; O 72: 0.19 -0.85 -3.25; Ga 64: -0.66 1.03 -3.19; Ga 67: 0.36 -2.91 2.07; Ga 69: -1.25 2.38 2.40; In 3: 3.29 -1.71 0.34; O 137: -1.14 -2.94 -2.06", "about_this_form": ["The film doesn't go back once this defect is undone, so its changes include a lasting rearrangement."], "nuclei": [{"nucleus": "¹⁷O of atom 87", "is": "the most changed O within 4 Å", "neighbours_(and_how_many_O_each_metal_has)": "Ga at 1.92 Å (3 O), In at 2.19 Å (6 O), In at 2.21 Å (5 O), In at 2.42 Å (6 O)", "from_the_defect_Å": 2.7, "in_the_perfect_film": "Ga at 1.84 Å (4 O), In at 2.14 Å (6 O), In at 2.15 Å (5 O)", "moved_from_there_Å": 0.36, "in_the_perfect_film_in_r²SCAN": {"C_Q_MHz": 3.76, "η": 0.58}, "C_Q_MHz": {"r²SCAN": -3.23, "LAK": -3.09, "HSE06": -3.3}, "η": {"r²SCAN": 0.58, "LAK": 0.57, "HSE06": 0.59}}, {"nucleus": "⁷¹Ga of atom 58", "is": "a metal with a share of the trapped electrons", "neighbours": "O at 1.88, 1.90 and 1.94 Å; nearest metal Ga at 2.55 Å", "from_the_defect_Å": 1.68, "in_the_perfect_film": "O at 1.84, 1.86, 1.87 and 1.87 Å; nearest metal Ga at 3.11 Å", "moved_from_there_Å": 0.3, "s_electrons_gained_in_r²SCAN": 0.09, "in_the_perfect_film_in_r²SCAN": {"C_Q_MHz": 17.8, "η": 0.46}, "C_Q_MHz": {"r²SCAN": 17.7, "LAK": -18.9, "HSE06": 18.3}, "η": {"r²SCAN": 0.97, "LAK": 0.95, "HSE06": 0.99}}, {"nucleus": "⁷¹Ga of atom 54", "is": "a metal with a share of the trapped electrons", "neighbours": "O at 1.90, 1.91 and 1.92 Å; nearest metal Ga at 2.55 Å", "from_the_defect_Å": 1.57, "in_the_perfect_film": "O at 1.84, 1.85, 1.85 and 1.89 Å; nearest metal Ga at 3.03 Å", "moved_from_there_Å": 0.38, "s_electrons_gained_in_r²SCAN": 0.07, "in_the_perfect_film_in_r²SCAN": {"C_Q_MHz": -10.0, "η": 0.48}, "C_Q_MHz": {"r²SCAN": 13.1, "LAK": -14.4, "HSE06": 13.6}, "η": {"r²SCAN": 0.97, "LAK": 0.94, "HSE06": 1.0}}], "other_atoms_within_4_Å": {"columns": "the atom (and its neighbours), its distance from the defect in Å, C_Q in MHz in the perfect film in r²SCAN, the same here in r²SCAN, LAK and HSE06, and η here in r²SCAN", "rows": ["O 86 (Ga3) 2.60 4.96 5.23 4.92 5.41 0.34", "In 19 (5 O, was 6 O) 2.65 257 211 210 223 0.87", "O 131 (In2Ga) 2.67 5.13 4.96 4.68 5.15 0.81", "In 7 (6 O, was 5 O) 2.82 -338 -215 -213 -228 0.48", "O 119 (In4) 2.83 2.60 3.40 3.21 3.56 0.30", "O 102 (InGa2) 2.92 3.06 2.31 2.10 2.43 0.91", "O 88 (In2Ga) 2.92 5.30 5.17 4.72 5.50 0.16", "O 151 (InGa3, was Ga3) 3.08 3.99 2.40 2.27 2.50 0.37", "O 178 (Ga3) 3.09 6.92 6.60 6.20 6.79 0.40", "O 95 (In2Ga) 3.26 6.18 5.96 5.54 6.20 0.55", "O 72 (In3Ga2) 3.36 -2.47 2.19 2.07 2.30 0.55", "Ga 64 (6 O) 3.42 -13.0 6.9 7.1 7.1 0.85", "Ga 67 (4 O) 3.59 20.6 22.8 22.8 23.6 0.32", "Ga 69 (5 O) 3.60 -16.5 14.7 14.8 15.0 0.69", "In 3 (6 O) 3.72 181 186 183 196 0.52", "O 137 (In2Ga) 3.77 5.25 5.13 4.81 5.33 0.22"]}, "run_times": ["r²SCAN ground state, with core levels and field gradients, in VASP, 2 runs (179 to 180 atoms): 629 to 1,109 s each on 16 vCPUs (AMD EPYC).", "LAK ground state, with core levels and field gradients, in VASP (179 atoms): 600 s on 16 vCPUs (Intel Xeon).", "HSE06 ground state, with core levels and field gradients, in VASP (179 atoms): 2,567 s on 16 vCPUs (Intel Xeon)."]}